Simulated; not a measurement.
{"formula": "InTi4S8", "space_group": "R-3m", "property": "optical response and colour of a metal", "method": {"name": "r²SCAN", "program": "dft", "known_error": "In our tests on 21 metals, its reflectance near 633 nm missed the measured one by 4 percentage points in the median, but by 19 to 28 in copper, TiN and AuAl₂, and in an earlier test by 38 in VN."}, "notes": ["The spectrum is that of independent particles, without local fields or spin–orbit coupling. The free electrons' damping isn't calculated, but taken as 0.1 eV. The transitions between bands are smeared by 0.1 eV, and their lifetimes, which would smooth peaks and dips, are left out.", "A reflectance is a flat surface's at normal incidence, and the colour is that of its mirror reflection in daylight. They and ε are means over polarisations. The film is free-standing and has that mean ε, and the sunlight is AM1.5G. The sphere is far smaller than the wavelength, and a value for a range is a mean over photon energy. The dip is the lowest clear local minimum from 390 to 750 nm, and its place is only rough.", "The lowest plasmon is taken as the first energy at which ε₁ rises through zero with an ε₂ under 2, or under 5 if that zero is sharp. The strongest peak of energy loss can lie far higher."], "values": {"unscreened_plasma_energy_of_free_electrons_eV": 1.96, "least_unscreened_plasma_energy_over_polarisations_eV": 0.98, "polarisation_of_plasmon_and_onset": "across c", "lowest_plasmon_eV": 7.44, "interband_onset_eV": null, "reflectance_percent": {"450 nm": 28, "550 nm": 37, "633 nm": 37, "650 nm": 35}, "permittivity_at_633_nm": {"ε1": 5.7, "ε2": 11}, "dip_in_reflectance": {"wavelength_nm": 390, "reflectance_percent": 22}, "interband_ε2": {"0.5 eV": 11, "0.75 eV": 13, "1 eV": 15, "1.25 eV": 14, "1.5 eV": 9.4, "2 eV": 11, "3 eV": 4.8, "5 eV": 8.9}, "colour_CIELAB": {"L*": 66, "a*": -1, "b*": 12, "C*": 12}, "sunlight_absorbed_by_an_opaque_piece_percent": 63, "daylight_through_a_10_nm_film_percent": 44, "width_of_hyperbolic_range_eV": 0.05, "absorption_of_a_small_sphere_in_water_um2_per_um3": {"400 to 700 nm": 18, "700 to 1350 nm": 7.7}, "mean_interband_ε2_from_800_to_2500_nm": 13}, "structure": {"cell": {"a": 6.843, "c": 20.576}, "sites": [["In", "3a", 0, 0, 0], ["Ti", "3b", 0, 0, 0.5], ["Ti", "9d", 0.5, 0, 0.5], ["S", "6c", 0, 0, 0.235], ["S", "18h", 0.166, 0.834, 0.0967]], "relaxed_in": "r²SCAN", "starting_structure": "a calculated one from the Alexandria database"}, "ground_state": {"method": "r²SCAN", "program": "dft", "energy_above_hull_meV_per_atom": 13, "magnetic_order": "none"}, "notes_on_the_results": {"notes": ["The free electrons' plasma energy is 1.96 eV (2.3 across c and 1.0 along c). The plasmon is given for light polarised across c, where the crystal conducts best. That polarisation's ε₁ first rises through zero at 0.55 eV, but with an ε₂ of 13 that is too damped to count as a plasmon. The lowest zero that is sharp, or has little loss, is the plasmon at 7.44 eV. By axis, the lowest plasmons are: 7.44 eV (a zero at 0.55 eV is too damped) across c and none under 8 eV (a zero at 0.17 eV is too damped) along c.", "Up to 8 eV, the mean ε₂ of the transitions between bands has local peaks of 15 at 1.0 eV and 10 at 4.8 eV. For light polarised across c, the ε₂ of the transitions between bands is already over 1 at 0.3 eV, the lowest energy that is looked at, so no onset is given. A clear window, in which it stays under 1 just above the plasmon, is looked for only where the plasmon lies under 5 eV.", "At 633 nm, by axis, ε is 5.9 + 14i across c and 5.3 + 5.1i along c. Depending on the polarisation, it reflects 43% across c and 25% along c, a contrast of 18 points.", "Between 0.5 and 5 eV, a small sphere of it in water absorbs with its most prominent peak at 2.46 eV, where its cross-section for each volume is 23 μm² per μm³ and ε is 0.81 + 7.2i for the polarisation that absorbs most. By 5 eV that cross-section has risen further, to 50. The sphere's plasmon needs ε₁ near −3.5 and a small ε₂.", "From 0.3 eV, the lowest energy that is looked at, to 0.35 eV the crystal is hyperbolic: ε₁ is negative for one polarisation and positive for another, and in both larger in size than ε₂. The loss matters least at 0.30 eV, where ε is −37 + 31i across c and 15 + 9.9i along c. Its upper end is set by the negative ε₁, and just beyond it ε is −21 + 21i across c.", "The remaining notes are on the crystal's structure and ground state.", "Another structure of this formula, one built by analogy with a form of GaTi₄S₈, in space group F-43m, lies 11 meV per atom below the crystal."]}, "run_times": {"this_property": ["r²SCAN single point with independent-particle optics (13 atoms, 245 k-points, 99 empty bands, k·p interpolation between the k-points): 16 min on 4 vCPUs (AMD EPYC)."]}}